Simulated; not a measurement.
{"material": "amorphous Hf₈₃Si₁₇ oxide", "family": "amorphous high-κ oxides", "design": {"base": "Hf", "second": "Si", "second_percent": 17, "third": null, "third_percent": 0, "fourth": null, "fourth_percent": 0, "nitrogen": 0}, "nominal_atomic_percent": {"Hf": 27.67, "O": 66.67, "Si": 5.67}, "method": "One cell of this glass, which learned potentials quenched from the melt and DFT then relaxed. One cell's values scatter about the glass's. Springs kept the hot anions from pairing. So fast a quench leaves more disorder than a real glass has, and the composition may really crystallise or unmix. VASP then calculated the cells in r²SCAN+rVV10 at one k-point, without spin. A cell counts as relaxed if no force is over 0.15 eV/Å. A learned potential proposes how the ions follow a strain or a field, and directions in which it slides are pinned. That can leave one cell's modulus a fifth too high. The moduli are Voigt's averages, an upper bound. Neighbours are counted within 1.32 times the cation's usual distance to its three nearest anions, and their means are over the cations. The mean bond length averages each kind of bond's median. The formation energy is from the elements' crystals and molecules, whose runs had their own cutoff and k-meshes, with no correction. The electrons' responses are plain r²SCAN's. The spectrum is of independent electrons on a finer mesh, with the empty bands raised by HSE06's shift. Tauc's line is fitted where α is 30,000 to 200,000 per cm, and no gap is given where it ends well below the cells' lowest transitions. The index is at 633 nm, from ε∞ in a finite field, with that spectrum's dispersion.", "check_against_measurements": {"summary": "Against measurements on dense films and bulk glasses of oxides and oxynitrides, this method's mean error, and its root-mean-square error in a change, were: density 1% low and 5% (45 cases); Young's modulus 18% low and 21% (29 cases); index 1% high and 3% (34 cases); dielectric constant κ 3% low and 37% (76 cases); Tauc gap 13% low and 23% (31 cases, and 1 with no value). Over amorphous materials of all sorts, they were 1% high and 2% for 50 bond lengths, and 1% high and 13% for 53 coordination numbers. No formation energy or thermal conductivity was compared.", "properties": {"density": {"bar": "met", "least_change_taken_as_resolved": "12%"}, "Young's modulus": {"bar": "missed, with an error in a change of 21% (23% among films), against a bar of 11% and 64% for predicting no change", "least_change_taken_as_resolved": "26%"}, "refractive index": {"bar": "missed, with an error in a change of 4.1% among films, against a bar of 3.5% and 19% for predicting no change", "least_change_taken_as_resolved": "7%"}, "dielectric constant κ": {"bar": "missed, with an error in a change of 37% (45% among films), against a bar of 15% and 90% for predicting no change", "least_change_taken_as_resolved": "57%"}, "Tauc gap": {"bar": "missed, with an error in a change of 23%, against a bar of 9% and 39% for predicting no change", "least_change_taken_as_resolved": "26%"}, "mean bond length": {"bar": "missed, with an error in a change of 2.7% among films, against a bar of 2% and 22% for predicting no change", "least_change_taken_as_resolved": "4%"}, "mean coordination number": {"bar": "missed, with an error in a change of 13% (15% among films), against a bar of 10% and 69% for predicting no change", "least_change_taken_as_resolved": "17%"}}}, "atoms_in_the_cell": {"Hf": 28, "O": 68, "Si": 6}, "density_g_per_cm3": 7.926, "youngs_modulus_gpa": 128.046, "mean_coordination": 5.706, "mean_bond_length_angstrom": 2.036, "formation_energy_ev_per_atom": -3.557, "static_dielectric_constant": 13.767, "refractive_index": 1.968, "tauc_gap_ev": 5.645, "bulk_modulus_gpa": 115.335, "shear_modulus_gpa": 48.688, "electronic_dielectric_constant": 3.772, "hse06_gap_between_levels_at_gamma_ev": 5.374, "failures": [], "structure_from_the_learned_potential": {"cubic_cell_side_angstrom": 10.959, "positions_angstrom": {"Hf": [[0.317, 2.639, 10.713], [1.009, 10.14, 1.48], [6.377, 5.339, 1.488], [2.563, 5.829, 7.907], [4.127, 6.215, 10.543], [9.083, 10.023, 10.378], [2.464, 5.544, 4.129], [1.07, 2.857, 7.356], [4.203, 0.215, 5.4], [7.492, 10.551, 6.598], [6.847, 10.56, 2.857], [9.744, 5.195, 5.23], [10.014, 4.905, 8.55], [0.505, 2.85, 3.36], [4.445, 9.571, 8.828], [8.535, 2.113, 9.026], [6.424, 8.499, 0.42], [8.237, 2.189, 1.302], [8.987, 7.866, 8.144], [5.317, 1.354, 10.646], [1.96, 0.423, 9.145], [2.374, 8.312, 6.057], [7.463, 7.15, 3.86], [6.353, 4.817, 8.641], [3.51, 8.2, 2.234], [9.994, 9.071, 4.557], [0.925, 8.036, 9.857], [5.932, 4.398, 4.845]], "O": [[1.345, 0.685, 7.226], [4.956, 7.957, 9.891], [9.251, 1.091, 10.736], [10.495, 3.971, 6.672], [5.725, 10.332, 10.368], [7.883, 8.452, 9.8], [1.879, 2.392, 9.279], [9.658, 3.787, 10.28], [8.376, 1.103, 3.199], [10.359, 2.553, 1.703], [3.939, 0.579, 9.176], [1.634, 7.691, 7.906], [4.909, 7.12, 1.237], [8.705, 9.032, 6.453], [2.275, 6.475, 9.986], [8.22, 1.335, 5.933], [7.431, 7.065, 1.732], [10.815, 9.68, 2.908], [3.617, 9.86, 6.913], [6.101, 9.187, 7.502], [10.485, 2.165, 8.579], [7.755, 5.321, 5.003], [0.532, 8.34, 5.542], [1.116, 2.063, 5.23], [10.646, 9.155, 0.244], [4.563, 1.649, 6.619], [0.911, 0.583, 10.871], [2.456, 9.452, 9.561], [5.449, 9.277, 2.209], [4.33, 5.339, 8.784], [4.104, 1.14, 3.632], [2.213, 10.499, 5.008], [1.94, 8.35, 0.966], [7.858, 9.845, 1.089], [6.188, 7.616, 5.349], [1.574, 1.185, 2.524], [4.265, 4.489, 0.867], [3.983, 4.529, 4.688], [6.753, 2.726, 4.33], [10.495, 10.906, 5.329], [6.102, 10.66, 4.975], [6.319, 5.634, 10.45], [2.388, 3.66, 2.878], [2.654, 6.024, 2.076], [3.786, 1.516, 0.966], [6.781, 6.644, 7.767], [6.45, 1.123, 1.503], [10.28, 9.264, 8.776], [9.462, 7.017, 4.222], [5.583, 4.076, 6.829], [1.585, 3.998, 0.484], [0.5, 4.807, 4.078], [1.025, 4.671, 8.507], [7.673, 3.966, 1.842], [8.108, 3.948, 8.189], [5.89, 5.778, 3.359], [3.07, 7.678, 4.113], [5.169, 2.878, 8.938], [10.23, 6.725, 9.438], [7.101, 2.473, 10.459], [2.081, 6.148, 5.986], [9.477, 6.25, 7.027], [4.201, 7.363, 7.122], [9.482, 3.168, 4.327], [2.996, 3.66, 7.206], [7.998, 9.16, 3.786], [3.013, 10.217, 2.163], [7.95, 0.254, 8.467]], "Si": [[3.19, 0.905, 2.34], [2.729, 4.459, 1.5], [4.469, 3.014, 7.463], [1.002, 0.446, 5.61], [5.788, 7.64, 6.895], [8.245, 2.106, 4.51]]}}, "structure_relaxed_by_dft": {"cubic_cell_side_angstrom": 10.943, "positions_angstrom": {"Hf": [[0.319, 2.63, 10.692], [1.012, 10.123, 1.467], [6.361, 5.321, 1.484], [2.558, 5.811, 7.901], [4.106, 6.21, 10.543], [9.058, 10.017, 10.352], [2.455, 5.545, 4.121], [1.064, 2.852, 7.33], [4.199, 0.215, 5.397], [7.472, 10.533, 6.591], [6.835, 10.545, 2.845], [9.728, 5.197, 5.215], [9.996, 4.893, 8.53], [0.494, 2.851, 3.355], [4.445, 9.566, 8.835], [8.516, 2.106, 9.0], [6.433, 8.464, 0.414], [8.236, 2.198, 1.295], [8.968, 7.853, 8.124], [5.314, 1.358, 10.638], [1.956, 0.42, 9.122], [2.366, 8.294, 6.053], [7.455, 7.138, 3.839], [6.345, 4.82, 8.642], [3.518, 8.19, 2.236], [9.971, 9.053, 4.546], [0.924, 8.02, 9.84], [5.921, 4.395, 4.842]], "O": [[1.325, 0.673, 7.207], [4.935, 7.945, 9.888], [9.246, 1.096, 10.709], [10.481, 3.97, 6.654], [5.727, 10.317, 10.358], [7.864, 8.433, 9.784], [1.873, 2.382, 9.251], [9.636, 3.767, 10.262], [8.361, 1.102, 3.2], [10.34, 2.548, 1.695], [3.936, 0.586, 9.173], [1.618, 7.68, 7.892], [4.916, 7.105, 1.243], [8.694, 9.027, 6.434], [2.259, 6.456, 9.955], [8.206, 1.345, 5.952], [7.428, 7.053, 1.724], [10.811, 9.653, 2.899], [3.62, 9.841, 6.905], [6.09, 9.169, 7.499], [10.464, 2.178, 8.558], [7.737, 5.314, 4.996], [0.523, 8.326, 5.536], [1.119, 2.064, 5.215], [10.632, 9.151, 0.234], [4.584, 1.64, 6.625], [0.912, 0.586, 10.848], [2.455, 9.435, 9.533], [5.435, 9.262, 2.214], [4.324, 5.322, 8.788], [4.089, 1.153, 3.64], [2.209, 10.477, 4.999], [1.959, 8.339, 0.947], [7.848, 9.834, 1.091], [6.171, 7.6, 5.334], [1.555, 1.183, 2.519], [4.289, 4.468, 0.884], [3.972, 4.527, 4.694], [6.735, 2.716, 4.338], [10.461, 10.906, 5.292], [6.094, 10.637, 4.967], [6.315, 5.661, 10.437], [2.387, 3.649, 2.883], [2.669, 6.01, 2.054], [3.773, 1.521, 0.97], [6.774, 6.638, 7.757], [6.441, 1.126, 1.492], [10.255, 9.26, 8.753], [9.451, 7.005, 4.204], [5.577, 4.085, 6.827], [1.605, 3.979, 0.477], [0.497, 4.808, 4.061], [1.018, 4.651, 8.492], [7.678, 3.967, 1.86], [8.093, 3.944, 8.173], [5.877, 5.767, 3.348], [3.061, 7.661, 4.111], [5.168, 2.875, 8.935], [10.206, 6.715, 9.414], [7.1, 2.484, 10.445], [2.065, 6.134, 5.981], [9.459, 6.244, 7.006], [4.188, 7.33, 7.113], [9.468, 3.165, 4.325], [2.994, 3.648, 7.199], [7.984, 9.142, 3.78], [3.014, 10.204, 2.164], [7.93, 0.231, 8.472]], "Si": [[3.176, 0.91, 2.347], [2.742, 4.434, 1.503], [4.469, 3.012, 7.458], [0.994, 0.444, 5.589], [5.773, 7.626, 6.881], [8.232, 2.1, 4.515]]}}, "run_times": ["melt and quench on the learned potential PET-MAD-S 1.6 (with VASP's single points, to correct its pressure), 6 runs (99 to 102 atoms): 6,690 to 7,030 s each on 4 vCPUs (AMD EPYC).", "r²SCAN+rVV10 relaxation in VASP, 6 runs (99 to 102 atoms): 261 to 486 s each on 16 vCPUs (AMD EPYC, Intel Xeon).", "r²SCAN response to a field in VASP, 4 runs (99 to 102 atoms): 1,370 to 1,808 s each on 16 vCPUs (AMD EPYC).", "r²SCAN+rVV10 force constants in VASP, 4 runs (99 to 102 atoms): 556 to 794 s each on 16 vCPUs (AMD EPYC, Intel Xeon).", "r²SCAN+rVV10 elastic constants in VASP, 6 runs (99 to 102 atoms): 834 to 1,689 s each on 16 vCPUs (AMD EPYC, Intel Xeon).", "HSE06 levels in VASP, 4 runs (99 to 102 atoms): 196 to 325 s each on 16 vCPUs (AMD EPYC, Intel Xeon).", "r²SCAN optical spectrum in VASP, 4 runs (99 to 102 atoms): 475 to 932 s each on 16 vCPUs (AMD EPYC, Intel Xeon)."]}